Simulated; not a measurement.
{"molecule": "Zr(NHMe)(OMe)3", "what": "The cross section and rate for the ionisation of trimethoxo(methylamido)zirconium by electrons, with its polarisability, in the gas", "formula": "C4H13NO3Zr", "ligands": {"NHMe": "methylamido", "OMe": "methoxo"}, "about": "Each species is calculated as one molecule in vacuum, in its lowest form found. Molecules are chosen to fill series, and some have never been made.", "series": ["The ions of M(NHMe)(OMe)3, in the gas", "The ions of Zr(OMe)3X, in the gas", "The ions of Zr(NHMe)X3, in the gas", "The ions of Zr(NHMe)₄₋ₙ(OMe)ₙ, in the gas"], "method": {"structure": "The lowest form found of the neutral, a singlet, from starts that the learned potential OrbMol-v2 proposed. It was relaxed in ωB97X-D3(BJ), in PySCF.", "cross_section": "The binary-encounter-Bethe (BEB) model of Kim and Rudd (Phys. Rev. A 50, 3954), a formula with no fitted constant, on the binding and kinetic energies of Hartree–Fock orbitals from PySCF 2.15.1. Those are in def2-TZVP. The level with the largest share (100%) of the orbital that ωB97X-D3(BJ)'s ion lacks is moved to ωB97M-V's vertical ionisation energy, as is any that lies above that, and the others keep Hartree–Fock's energies, which are often too deep. The rates depend strongly on those levels, so they're rougher than the peak. It's the total over all the ions that a collision gives, but leaves out excitation followed by autoionisation. Orbitals of like energies are listed together. Atoms beyond Ne have that basis uncontracted, and SBKJC core potentials, after Huo and Kim (Chem. Phys. Lett. 319, 576). Ionisation from those cores is left out.", "on_G₀W₀'s_levels": "The same sum, on ωB97X-D3(BJ)'s orbitals in that basis, with their binding energies from PySCF's G₀W₀ (density-fitted, by analytic continuation), and with no level moved. Each estimates a band of the photoelectron spectrum, without spin–orbit coupling, though beyond about 20 eV a real band often breaks up into satellites. Levels that DFT puts deeper than 40 eV only keep DFT's energies, and are marked so. A level's make-up is Löwdin's, in the free atoms' orbitals.", "dipole_and_polarisability": "ωB97M-V without its VV10 term, in PySCF, with all electrons in x2c-TZVPPall and diffuse functions. The polarisability is the electronic part alone, from the dipole in small static fields."}, "checks_against_measurements": ["On 1 measured peak cross section of a transition metal's compound, BEB on Hartree–Fock's levels is off by 0.30 Å² (2.0%), but that is too few to judge. BEB on G₀W₀'s levels is off by 9.7%.", "The rates, and the cross sections away from the peak, aren't checked.", "On 23 measured first photoelectron bands of transition metals' compounds (mostly closed shells), G₀W₀ is off by a mean of 0.25 eV (2.6%) and at most 0.7 eV, which passes the limit of 5% that was set beforehand. Their deeper levels aren't checked.", "On 16 measured polarisabilities (of hydrides, halides, three metallocenes and OsO4), ωB97M-V is off by a mean of 0.31 Å³ (3.6%), which passes the limit of 6% that was set beforehand, as do its trends. It had no case like this one, so this counts as unchecked."], "vertical_ionisation_energy_eV": {"ωB97M-V": 8.2, "PBE0-D3(BJ)": 7.97, "r²SCAN-D4": 7.75, "B2GP-PLYP-D3(BJ)": 8.14}, "Hartree–Fock_orbitals_[binding_eV,kinetic_eV,electrons]": [[9.5, 41.0, 2, "moved to the ionisation energy"], [11.5, 52.2, 4], [11.7, 50.7, 4], [12.3, 46.6, 4], [12.7, 39.7, 2], [14.9, 35.8, 2], [15.5, 26.9, 2], [16.3, 42.5, 4], [16.5, 36.9, 8], [16.8, 43.2, 6], [17.1, 33.6, 2], [23.6, 38.8, 2], [24.3, 43.8, 6], [30.5, 47.8, 2], [35.0, 69.9, 6], [41.9, 41.8, 6], [68.7, 27.7, 2], [306.4, 436.0, 8], [422.0, 601.9, 2], [558.5, 794.4, 6]], "BEB_cross_section_Å²": {"10 eV": 0.33, "12 eV": 0.788, "15 eV": 2.58, "20 eV": 6.84, "30 eV": 13.8, "50 eV": 20.0, "70 eV": 21.9, "100 eV": 21.8, "200 eV": 18.0, "500 eV": 10.8, "1000 eV": 6.65}, "its_peak": {"eV": 83, "Å²": 22.1}, "BEB_rate_coefficient_for_Maxwellian_electrons_m³_per_s": {"kT = 2 eV": {"value": 5.4e-16, "with_the_methods'_highest_and_lowest_ionisation_energies": [5.4e-16, 6.6e-16]}, "kT = 3 eV": {"value": 4e-15, "with_the_methods'_highest_and_lowest_ionisation_energies": [4e-15, 4.4e-15]}, "kT = 5 eV": {"value": 2.5e-14, "with_the_methods'_highest_and_lowest_ionisation_energies": [2.5e-14, 2.7e-14]}, "kT = 10 eV": {"value": 1.4e-13, "with_the_methods'_highest_and_lowest_ionisation_energies": [1.4e-13, 1.4e-13]}}, "on_G₀W₀'s_levels": {"G₀W₀_levels_[binding_eV,kinetic_eV,electrons,make-up]": [[8.4, 43.6, 2, "70% N 2p"], [9.9, 57.7, 2, "77% O 2p"], [10.2, 53.3, 4, "66% O 2p"], [10.5, 53.2, 2, "67% O 2p"], [10.9, 48.6, 4, "55% O 2p"], [11.6, 41.2, 2, "37% N 2p, 21% H 1s"], [13.8, 36.1, 2, "39% C 2p, 32% N 2p"], [14.5, 27.4, 2, "54% C 2p, 30% H 1s"], [14.9, 40.1, 4, "42% C 2p, 32% O 2p"], [15.1, 36.8, 6, "43% C 2p, 28% O 2p"], [15.2, 33.7, 2, "47% C 2p, 23% H 1s"], [15.2, 42.9, 4, "39% O 2p, 34% C 2p"], [15.3, 48.5, 2, "47% O 2p, 26% C 2p"], [15.7, 33.9, 2, "33% N 2p, 32% C 2p"], [21.0, 40.0, 2, "35% H 1s, 28% C 2s"], [21.6, 45.8, 6, "35% C 2s, 32% H 1s"], [26.1, 48.3, 2, "45% N 2s, 21% C 2s"], [29.7, 70.6, 6, "60% O 2s"], [36.8, 40.9, 6, "92% Zr 4p"], [60.3, 27.8, 2, "96% Zr 4s", "DFT's"], [280.4, 435.6, 8, "99% C 1s", "DFT's"], [390.8, 601.4, 2, "100% N 1s", "DFT's"], [522.2, 793.8, 6, "100% O 1s", "DFT's"]], "BEB_cross_section_Å²": {"10 eV": 0.26, "12 eV": 1.44, "15 eV": 3.75, "20 eV": 9.27, "30 eV": 17.1, "50 eV": 23.9, "70 eV": 25.6, "100 eV": 25.3, "200 eV": 20.5, "500 eV": 12.3, "1000 eV": 7.48}, "its_peak": {"eV": 78, "Å²": 25.7}, "BEB_rate_coefficient_for_Maxwellian_electrons_m³_per_s": {"kT = 2 eV": 7.4e-16, "kT = 3 eV": 5.6e-15, "kT = 5 eV": 3.4e-14, "kT = 10 eV": 1.7e-13}, "agreement": "Its first level, at 8.45 eV, is 3% above ωB97M-V's vertical ionisation energy. Its peak is 17% above that on Hartree–Fock's levels, and its rate at kT = 3 eV is 41% above theirs."}, "in_ωB97M-V": {"dipole_moment_D": 0.26, "mean_polarisability_Å³": 17.7}, "atoms_in_ωB97X-D3(BJ)_Å": "Zr 0.000 0.000 0.000; C -2.151 1.181 1.830; N -0.736 1.192 1.489; H -2.341 0.858 2.870; H -2.687 0.470 1.176; H -2.635 2.165 1.686; H -0.207 1.835 2.062; C 3.201 0.601 -0.580; O 1.857 0.477 -0.222; H 3.694 1.373 0.037; H 3.739 -0.352 -0.430; H 3.302 0.893 -1.640; C -1.817 0.493 -2.746; O -1.059 0.305 -1.592; H -1.191 0.884 -3.569; H -2.268 -0.458 -3.081; H -2.633 1.216 -2.565; C -0.431 -3.128 1.039; O -0.204 -1.855 0.518; H -1.140 -3.691 0.405; H 0.510 -3.704 1.092; H -0.854 -3.069 2.058", "run_times": ["ωB97X-D3(BJ) relaxations of a neutral species, with its vibrations, and its single points in four functionals and with spin–orbit coupling, and its ions at that structure, its Hartree–Fock orbitals and its dipole in small fields, in PySCF (22 atoms): 1,833 s on 8 vCPUs (AMD EPYC).", "ωB97X-D3(BJ) single points of a neutral and its cation, with the neutral's Hartree–Fock orbitals and G0W0 levels, in PySCF (22 atoms): 128 s on 8 vCPUs (AMD EPYC)."]}